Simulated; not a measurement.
{"material": "amorphous Tb₀.₈Si₀.₂O₀.₉₇N₀.₄₂ on monolayer MoS₂", "family": "amorphous insulators on monolayer channels", "design": {"channel": "MoS2", "host": "Tb", "guest": "Si", "share": 0.2, "nitrogen": 0.3}, "what": "one cell of amorphous Tb₀.₈Si₀.₂O₀.₉₇N₀.₄₂", "formula": "Tb34N18O42Si9", "method": "Quenched from the melt with the learned potential PET-MAD, which also gave the vibrations, and relaxed with its cell in r²SCAN (our DFT code). The gap with vibrations is from one snapshot, so its difference from the gap at rest is noisy. A gap is at Γ. It passes over one filled level for every 20 anions, and up to as many empty ones that are spread over fewer than ten atoms. The optical permittivity is from r²SCAN in VASP.", "check_against_measurements": {"summary": "This method failed its check, against 20 barriers for holes by photoemission on MoS₂ and WS₂ of one or more layers. A change of insulator was 1.31 eV off (root mean square), where 0.5 was allowed and predicting no change gives 1.28. The values were 1.0 eV off, and the worst, one each of TiO₂ and ZnO, 2.5 eV. Three changes of channel on silica were 0.95 eV off, against 0.57. Six conduction edges by internal photoemission were from 0.4 eV too low to 1.4 eV too high. These figures are from before hydrogen was tethered to the anions in the melt. The channel's gap, which the barrier for electrons subtracts, is unchecked, as are the density, the permittivity and the bonds.", "properties": {}}, "known_limit": "Where our DFT code holds a lanthanide's 4f shell in the core, it uses pslibrary's PAW files with an added f projector. That projector was set by agreement with VASP, so a repeat in VASP isn't wholly independent.", "caveats": ["The learned potential treated Tb as Y. DFT has Tb with its 4f shell in the core, so the edges leave out any 4f levels.", "By our own rule, a cell is partly crystallised if its cations' strongest Bragg peak is over half a perfect crystal's. Glassy ones have 0.15 to 0.4 of it, and some lie between.", "The hybrid's gaps of these glasses can miss those of real films by about 2 eV either way. Silica's is 9.9 eV against a measured 8.9 (Afanas'ev and Stesmans, 2000)."], "quench_ps": 14.1, "partly_crystallised": false, "density_g_cm3": 7.285, "optical_permittivity_zz": 4.325, "gap_ev": {"r2scan": 2.753, "hse06": 3.514, "dielectric_dependent_pbe0": 4.101, "dielectric_dependent_pbe0_with_vibrations": 3.866}, "cations": {"Si": {"anions_around": 4.0, "median_bond_angstrom": 1.682}, "Tb": {"anions_around": 6.118, "median_bond_angstrom": 2.332}}, "largest_force_left_ev_angstrom": 0.023, "structure_from_learned_potential": {"lattice_angstrom": [[11.445, 0.0, 0.0], [0.0, 11.445, 0.0], [0.0, 0.0, 11.445]], "sites_fractional": [["Si", 0.9282, 0.7974, 0.0591], ["O", 0.7807, 0.1625, 0.3476], ["Tb", 0.7692, 0.2981, 0.2166], ["Tb", 0.3147, 0.2866, 0.2915], ["Tb", 0.7092, 0.7039, 0.8231], ["Tb", 0.0137, 0.19, 0.0608], ["O", 0.1624, 0.1859, 0.6439], ["N", 0.0619, 0.8403, 0.0068], ["N", 0.8861, 0.8949, 0.1681], ["N", 0.5774, 0.5408, 0.9014], ["O", 0.1979, 0.6461, 0.4554], ["N", 0.4876, 0.0099, 0.7298], ["Tb", 0.5725, 0.8144, 0.3355], ["Tb", 0.9114, 0.4977, 0.0207], ["Tb", 0.0532, 0.6264, 0.3206], ["O", 0.8234, 0.1452, 0.0627], ["N", 0.3343, 0.8865, 0.064], ["Tb", 0.5461, 0.1552, 0.8444], ["O", 0.6949, 0.1038, 0.5795], ["Tb", 0.7005, 0.4166, 0.8114], ["Si", 0.7868, 0.207, 0.9371], ["Si", 0.073, 0.3704, 0.2926], ["Tb", 0.7692, 0.6154, 0.2548], ["O", 0.75, 0.472, 0.1291], ["O", 0.5754, 0.283, 0.2568], ["O", 0.4148, 0.7383, 0.2389], ["Tb", 0.5186, 0.6597, 0.0601], ["O", 0.1289, 0.067, 0.1342], ["O", 0.7486, 0.4329, 0.3676], ["Tb", 0.8216, 0.9793, 0.3291], ["Tb", 0.9963, 0.5846, 0.758], ["Si", 0.6386, 0.6197, 0.5708], ["O", 0.9306, 0.662, 0.1346], ["Tb", 0.3018, 0.0597, 0.7014], ["Tb", 0.3152, 0.5808, 0.2958], ["Si", 0.7916, 0.1632, 0.6663], ["O", 0.5997, 0.9959, 0.2507], ["O", 0.1647, 0.2755, 0.969], ["O", 0.1917, 0.7456, 0.2205], ["Si", 0.3105, 0.8225, 0.1918], ["Si", 0.4913, 0.3674, 0.6129], ["O", 0.5652, 0.4915, 0.5869], ["Tb", 0.0735, 0.9162, 0.2253], ["O", 0.8932, 0.6637, 0.398], ["N", 0.663, 0.2836, 0.9578], ["Tb", 0.1874, 0.7225, 0.9121], ["O", 0.9716, 0.3375, 0.1894], ["O", 0.4726, 0.938, 0.4644], ["O", 0.3605, 0.4085, 0.647], ["N", 0.078, 0.5562, 0.9315], ["Tb", 0.07, 0.1069, 0.4904], ["Tb", 0.1899, 0.784, 0.6198], ["O", 0.1297, 0.2433, 0.3414], ["N", 0.7731, 0.1207, 0.8126], ["N", 0.3726, 0.3687, 0.9247], ["Tb", 0.9131, 0.9344, 0.8204], ["Tb", 0.028, 0.2469, 0.7605], ["Tb", 0.4071, 0.5188, 0.8142], ["O", 0.7777, 0.8609, 0.7034], ["O", 0.6122, 0.6365, 0.4266], ["N", 0.9967, 0.944, 0.4132], ["Tb", 0.4404, 0.0553, 0.1407], ["Tb", 0.525, 0.373, 0.0621], ["N", 0.3358, 0.1148, 0.896], ["N", 0.366, 0.2358, 0.1124], ["O", 0.899, 0.3055, 0.9204], ["O", 0.3881, 0.1203, 0.3612], ["O", 0.0285, 0.0883, 0.882], ["O", 0.0307, 0.4269, 0.66], ["Tb", 0.6959, 0.9019, 0.0674], ["N", 0.2471, 0.8817, 0.7859], ["Tb", 0.1972, 0.4754, 0.5577], ["Si", 0.3523, 0.9929, 0.4144], ["O", 0.5498, 0.3147, 0.7286], ["Tb", 0.5972, 0.1424, 0.4012], ["N", 0.0293, 0.4496, 0.408], ["Tb", 0.5566, 0.4425, 0.3711], ["O", 0.3334, 0.6175, 0.9748], ["N", 0.7789, 0.6023, 0.6181], ["O", 0.9285, 0.1241, 0.6319], ["Tb", 0.2163, 0.4605, 0.0236], ["O", 0.5554, 0.0261, 0.9954], ["O", 0.5795, 0.7931, 0.9346], ["Tb", 0.8709, 0.7852, 0.544], ["O", 0.8008, 0.3077, 0.6553], ["O", 0.0113, 0.7736, 0.6843], ["O", 0.472, 0.5077, 0.1989], ["N", 0.1795, 0.4528, 0.2206], ["Tb", 0.4374, 0.9043, 0.8856], ["O", 0.3044, 0.929, 0.2936], ["N", 0.8298, 0.8095, 0.9462], ["Si", 0.3108, 0.2406, 0.9704], ["O", 0.5742, 0.7209, 0.6492], ["O", 0.2088, 0.6165, 0.7087], ["Tb", 0.6144, 0.9225, 0.6195], ["O", 0.8346, 0.551, 0.8582], ["O", 0.7204, 0.8718, 0.4516], ["N", 0.6524, 0.7448, 0.1776], ["Tb", 0.1796, 0.9939, 0.9605], ["O", 0.3528, 0.4393, 0.409], ["O", 0.5168, 0.2913, 0.4974], ["Tb", 0.8652, 0.445, 0.5195], ["O", 0.2495, 0.9887, 0.5122]]}, "structure_after_r2scan": {"lattice_angstrom": [[11.689, -0.311, -0.162], [-0.311, 11.506, 0.177], [-0.162, 0.177, 11.164]], "sites_fractional": [["Si", 0.9385, 0.7989, 0.0616], ["O", 0.8152, 0.1732, 0.3576], ["Tb", 0.7646, 0.3088, 0.2142], ["Tb", 0.296, 0.2652, 0.2901], ["Tb", 0.7163, 0.698, 0.8196], ["Tb", 0.0063, 0.1724, 0.0724], ["O", 0.1435, 0.1796, 0.6243], ["N", 0.0621, 0.8342, 0.9881], ["N", 0.9071, 0.894, 0.1726], ["N", 0.5823, 0.5395, 0.9058], ["O", 0.2044, 0.6285, 0.452], ["N", 0.4795, 0.014, 0.7222], ["Tb", 0.5686, 0.8188, 0.3326], ["Tb", 0.9202, 0.4974, 0.0314], ["Tb", 0.0575, 0.616, 0.3169], ["O", 0.815, 0.1188, 0.0659], ["N", 0.3316, 0.8862, 0.0573], ["Tb", 0.5342, 0.1579, 0.8409], ["O", 0.696, 0.1085, 0.5802], ["Tb", 0.704, 0.4127, 0.8222], ["Si", 0.7782, 0.2037, 0.9492], ["Si", 0.0637, 0.3687, 0.2828], ["Tb", 0.7722, 0.6321, 0.2565], ["O", 0.7565, 0.4904, 0.1338], ["O", 0.5797, 0.2816, 0.2601], ["O", 0.414, 0.727, 0.2243], ["Tb", 0.524, 0.6612, 0.0563], ["O", 0.1352, 0.0592, 0.1493], ["O", 0.7439, 0.4387, 0.3668], ["Tb", 0.8095, 0.9867, 0.3095], ["Tb", 0.9993, 0.5781, 0.7577], ["Si", 0.6341, 0.6231, 0.5659], ["O", 0.9411, 0.6654, 0.1412], ["Tb", 0.2906, 0.0583, 0.6873], ["Tb", 0.3164, 0.5694, 0.298], ["Si", 0.7782, 0.1809, 0.6765], ["O", 0.6099, 0.0122, 0.2556], ["O", 0.1617, 0.269, 0.972], ["O", 0.1943, 0.7568, 0.2327], ["Si", 0.3161, 0.8191, 0.1893], ["Si", 0.4837, 0.3703, 0.6135], ["O", 0.5454, 0.5012, 0.5789], ["Tb", 0.0765, 0.918, 0.2638], ["O", 0.908, 0.6564, 0.4094], ["N", 0.6706, 0.2863, 0.9896], ["Tb", 0.1942, 0.7257, 0.9121], ["O", 0.9636, 0.3416, 0.1738], ["O", 0.4999, 0.9532, 0.4684], ["O", 0.3536, 0.3987, 0.6436], ["N", 0.0826, 0.5551, 0.9333], ["Tb", 0.0016, 0.1464, 0.4805], ["Tb", 0.192, 0.7794, 0.6135], ["O", 0.1079, 0.2366, 0.3187], ["N", 0.7377, 0.1405, 0.8175], ["N", 0.3666, 0.3738, 0.9235], ["Tb", 0.9473, 0.9081, 0.8181], ["Tb", 0.0458, 0.2421, 0.7739], ["Tb", 0.4136, 0.5206, 0.8069], ["O", 0.7904, 0.8618, 0.7041], ["O", 0.6149, 0.6396, 0.4162], ["N", 0.9774, 0.9619, 0.4273], ["Tb", 0.452, 0.055, 0.1424], ["Tb", 0.5212, 0.374, 0.0632], ["N", 0.323, 0.1253, 0.8796], ["N", 0.3656, 0.2267, 0.1107], ["O", 0.898, 0.2921, 0.9278], ["O", 0.3875, 0.1192, 0.3758], ["O", 0.0241, 0.0787, 0.8937], ["O", 0.03, 0.4189, 0.6668], ["Tb", 0.706, 0.9109, 0.0426], ["N", 0.2406, 0.8831, 0.78], ["Tb", 0.1911, 0.4627, 0.5629], ["Si", 0.373, 0.9839, 0.4206], ["O", 0.5408, 0.3319, 0.7399], ["Tb", 0.5987, 0.1451, 0.4111], ["N", 0.022, 0.4335, 0.4057], ["Tb", 0.5547, 0.44, 0.3683], ["O", 0.3434, 0.621, 0.9651], ["N", 0.7681, 0.6045, 0.6205], ["O", 0.9122, 0.15, 0.6559], ["Tb", 0.2192, 0.4598, 0.0183], ["O", 0.5486, 0.0218, 0.9891], ["O", 0.5856, 0.798, 0.9156], ["Tb", 0.8718, 0.7957, 0.5389], ["O", 0.777, 0.3226, 0.6494], ["O", 0.0157, 0.7668, 0.6827], ["O", 0.4745, 0.5069, 0.1946], ["N", 0.1712, 0.4566, 0.2167], ["Tb", 0.435, 0.8976, 0.8775], ["O", 0.3547, 0.921, 0.2898], ["N", 0.8349, 0.8048, 0.9492], ["Si", 0.3067, 0.2416, 0.9661], ["O", 0.5748, 0.7246, 0.6392], ["O", 0.2109, 0.6112, 0.7071], ["Tb", 0.6236, 0.9269, 0.6312], ["O", 0.8408, 0.5479, 0.8618], ["O", 0.7216, 0.8742, 0.4477], ["N", 0.6571, 0.7658, 0.1746], ["Tb", 0.1851, 0.9968, 0.9717], ["O", 0.3512, 0.4167, 0.3988], ["O", 0.5187, 0.2906, 0.5064], ["Tb", 0.8591, 0.4565, 0.5187], ["O", 0.2708, 0.945, 0.5074]]}, "run_times": ["r²SCAN and HSE06 on the channel in our DFT code, 2 runs (3 to 12 atoms): 8 to 30 s each on 16 vCPUs (AMD EPYC, Intel Xeon).", "melt, quench and vibrations of the glass with PET-MAD, 6 runs (103 atoms): 1,959 to 2,384 s each on 4 vCPUs (AMD EPYC).", "r²SCAN relaxation of the glass in our DFT code, 6 runs (103 atoms): 159 to 910 s each on 16 vCPUs (AMD EPYC, Intel Xeon).", "levels of the glass in our DFT code, once with HSE06 and twice with dielectric-dependent PBE0, 6 runs (103 atoms): 219 to 368 s each on 16 vCPUs (AMD EPYC).", "melt and quench of the film with PET-MAD, 16 runs (131 atoms): 889 to 2,569 s each on 4 vCPUs (AMD EPYC, Intel Xeon).", "relaxation of the sheet on the film with PET-MAD and D3, 16 runs (167 atoms): 389 to 765 s each on 4 vCPUs (AMD EPYC).", "r²SCAN+rVV10 relaxation of the stack in our DFT code, 16 runs (167 atoms): 89 to 169 s each on 16 vCPUs (AMD EPYC, Intel Xeon)."]}